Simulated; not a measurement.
{"formula": "LaMn10Si2", "space_group": "C2", "property": "electric field gradients and quadrupole couplings", "method": {"name": "r²SCAN", "program": "dft", "known_error": "In our tests on 74 crystals, none a known magnet or with a U, 83 quadrupole couplings lay typically 10% from the measured ones, but small ones can be far off, and in four salts with nearly degenerate d orbitals Fe's Mössbauer splittings were mostly 1.6 to 3 times too large."}, "notes": ["The gradients are for atoms at rest. Vzz is the tensor's principal value of largest size. A coupling is the size of eQVzz/h, for the isotope's tabulated quadrupole moment Q (Stone, IAEA, INDC(NDS)-0833, 2021). A site's number counts its element's sites in the structure's order.", "The gradients are those of the magnetic state, whose order, uneven filling of the orbitals or slight distortion can give a site a gradient or an asymmetry that the structure's symmetry forbids. Where it makes a site's atoms differ, the largest is given. An NQR line leaves out the hyperfine field of that order, which would split it.", "The remaining notes are on the crystal's structure and ground state.", "A non-collinear magnetic order, of which none was calculated, may be lower.", "r²SCAN can give a metal moments that are too large, or that the real one lacks, and can choose the wrong order.", "r²SCAN's large moments on Mn made several metals' volumes over 5% too large in our tests."], "caution": "Some of these results are doubtful; see the notes after them.", "structure": {"cell": {"a": 12.542, "b": 5.006, "c": 8.722, "beta": 134.04}, "sites": [["La", "2a", 0, 0, 0], ["Mn", "4c", 0.0006, 0.9935, 0.6431], ["Mn", "4c", 0.0035, 0.517, 0.2166], ["Mn", "4c", 0.1386, 0.5329, 0.6402], ["Mn", "4c", 0.2385, 0.2521, 0.9881], ["Mn", "4c", 0.2433, 0.2771, 0.4951], ["Si", "4c", 0.2319, 0.5209, 0.2335]], "relaxed_in": "r²SCAN", "starting_structure": "a guess, made by putting other elements into a structure that a learned potential had relaxed, and scaling its cell"}, "values": {"sites": {"La": {"Vzz_1e21_V_per_m2": 5.19, "asymmetry": 0.62, "isotope": "139La", "quadrupole_coupling_size_MHz": 25.9, "highest_NQR_line_MHz": 5.32}, "Mn1": {"Vzz_1e21_V_per_m2": 3.84, "asymmetry": 0.35, "Vzz_axis": "towards a neighbouring Mn", "isotope": "55Mn", "quadrupole_coupling_size_MHz": 30.6, "highest_NQR_line_MHz": 8.98}, "Mn2": {"Vzz_1e21_V_per_m2": 3.68, "asymmetry": 0.82, "Vzz_axis": "at 80° to its shortest bond (to Mn)", "isotope": "55Mn", "quadrupole_coupling_size_MHz": 29.4, "highest_NQR_line_MHz": 8.0}, "Mn3": {"Vzz_1e21_V_per_m2": -4.44, "asymmetry": 0.51, "Vzz_axis": "at 87° to its shortest bond (to Mn)", "isotope": "55Mn", "quadrupole_coupling_size_MHz": 35.4, "highest_NQR_line_MHz": 10.2}, "Mn4": {"Vzz_1e21_V_per_m2": 1.95, "asymmetry": 0.64, "Vzz_axis": "at 46° to its shortest bond (to Si)", "isotope": "55Mn", "quadrupole_coupling_size_MHz": 15.6, "highest_NQR_line_MHz": 4.37}, "Mn5": {"Vzz_1e21_V_per_m2": -3.03, "asymmetry": 0.61, "Vzz_axis": "at 35° to its shortest bond (to Mn)", "isotope": "55Mn", "quadrupole_coupling_size_MHz": 24.2, "highest_NQR_line_MHz": 6.83}, "Si": {"Vzz_1e21_V_per_m2": -2.24, "asymmetry": 0.94}}}, "ground_state": {"method": "r²SCAN", "program": "dft", "energy_above_hull_meV_per_atom": 89, "magnetic_order": "antiferromagnetic"}, "notes_on_the_results": {"notes": ["By Löwdin's projections, Mn1's d orbitals hold 5.64 electrons, and dxy + dx²−y² − (dxz + dyz)/2 − dz² is +0.05, with z along the axis of Vzz; Mn2's d orbitals hold 5.67 electrons, and dxy + dx²−y² − (dxz + dyz)/2 − dz² is +0.10, with z along the axis of Vzz; Mn3's d orbitals hold 5.63 electrons, and dxy + dx²−y² − (dxz + dyz)/2 − dz² is −0.11, with z along the axis of Vzz. These counts move charge from anions to cations, so they compare only between sites with like neighbours, and to about 0.03 electron. A positive imbalance makes Vzz more positive, but uneven p orbitals, which aren't counted, often outweigh it.", "At La and Si, a coarser mesh of k-points may change the gradient by up to a quarter, or by 0.04 × 10²¹ V/m² where it is small.", "Where the asymmetry is near 1, Vzz's sign and axis say little.", "The remaining notes are on the crystal's structure and ground state.", "The crystal's relaxation began in space group Immm with 13 atoms in the primitive cell, and didn't keep that symmetry.", "Against the structure on which the magnetic orders were first compared, the lowest one's relaxation strains the crystal by up to 1.4% and shifts atoms by up to 0.12 Å."]}, "run_times": {"this_property": ["r²SCAN single point with electric field gradients, 2 runs (13 atoms, spin-polarised): 3.6 min (500 k-points) and 6.9 min (1,080 k-points) on 16 vCPUs (AMD EPYC).", "r²SCAN single point (13 atoms, 500 k-points, spin-polarised): 3.9 min on 16 vCPUs (AMD EPYC).", "Together these used 3.8 vCPU-hours."]}}